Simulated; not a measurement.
{"series": "Pt through monolayer h-BN with no defect, under biaxial tension", "what_changes": "the strain", "about": "These values are gathered from the members' own records, and the series may have further members that aren't given here. A pair of members is compared in the methods that have both. The methods disagree on it if two put it in opposite orders, each by more than any stated margin, and it's otherwise too close to tell if one is within that margin. Signs are counted likewise. A percentage is null where the mean size is within the margin. Agreement between methods doesn't show that they're right.", "quantities": [{"quantity": "the barrier for one neutral atom to pass through, from where it lands on the upper face (0 where it falls into the opening; a low one can hide a deep trap, as it leaves out the energy to get away), in eV", "methods_and_checks": ["Plane-wave PAW DFT in our DFT code, on a neutral, free-standing sheet. r²SCAN+rVV10 (in TaS₂ and NbS₂, rev-vdW-DF2) relaxed the minima and paths, which the learned potential PET-MAD-S 1.6 proposed, and the other functionals are single points at its structures. The barriers are unchecked, as we found no measured one for a metal's passage through a known opening. Against related measurements, mostly on supported sheets or bulk crystals, r²SCAN+rVV10 missed two of our marks. Taking a top under the free atom's energy plus 0.3 eV as passable, it gave 4 of 5 reported outcomes (3 of them inferred with DFT's help), but not the only one that was blocked, Au at bilayer silica. For K on graphene it gave a binding 46% (0.46 eV) stronger, and a height just over 7% lower, than those on graphite, against marks of 25% and 7%. It met our marks on 6 bond lengths in graphene's holes (1.2% off on average; 4 are EXAFS fits of N-doped carbon powders) and on adatoms' sites and magnetism (5 of 6 right, but not Co's site). The search can miss a lower path or minimum. A second one, with other random starts and twice the effort, moved 5 of 58 random cases' barriers by over 0.1 eV: one down by 0.4 eV (53%), and four up by 8 to 14%. Another learned potential led DFT to a barrier over 0.1 eV lower in 2 of 27 (by 4 to 5%), and to such a deeper minimum in 1 of 28 (by 7% of its binding). Cells about twice as large moved 10 barriers by 0.05 eV on average (1.5% of their mean, but 45% of the smallest), and their binding energies by up to 7%, though the cases that depend most on the k-mesh weren't among them. In 4 cases VASP, on the same structures, differed by up to 0.02 eV in the barrier (at most 8%) and up to 0.13 eV in the binding energy (29% of that one)."], "members": [{"member": "0%", "r²SCAN+rVV10": 5.78, "HSE06+rVV10": 6.11, "rev-vdW-DF2": 5.51, "RPBE": 5.25}, {"member": "2%", "r²SCAN+rVV10": 5.66, "HSE06+rVV10": 5.99, "rev-vdW-DF2": 5.67, "RPBE": 5.67}, {"member": "4%", "r²SCAN+rVV10": 4.73, "HSE06+rVV10": 4.86, "rev-vdW-DF2": 4.73, "RPBE": 4.84}, {"member": "6%", "r²SCAN+rVV10": 3.54, "HSE06+rVV10": 3.53, "rev-vdW-DF2": 3.65, "RPBE": 3.96}], "agreement": {"margin": 0.1, "all methods": {"on_each_member's_sign": {"agree": 4, "disagree": 0}, "on_each_pair's_order": {"agree": 5, "disagree": 1}}, "HSE06+rVV10 against r²SCAN+rVV10": {"on_each_member's_sign": {"agree": 4, "disagree": 0}, "on_each_pair's_order": {"agree": 6, "disagree": 0}, "mean_difference": 0.195, "mean_absolute_difference_as_percent_of_the_mean_size": 4.1, "mean_absolute_difference_in_changes_between_members_as_percent_of_their_mean_size": 15.9}, "rev-vdW-DF2 against r²SCAN+rVV10": {"on_each_member's_sign": {"agree": 4, "disagree": 0}, "on_each_pair's_order": {"agree": 5, "disagree": 1}, "mean_difference": -0.0375, "mean_absolute_difference_as_percent_of_the_mean_size": 2.0, "mean_absolute_difference_in_changes_between_members_as_percent_of_their_mean_size": 15.0}, "RPBE against r²SCAN+rVV10": {"on_each_member's_sign": {"agree": 4, "disagree": 0}, "on_each_pair's_order": {"agree": 5, "disagree": 1}, "mean_difference": 0.0025, "mean_absolute_difference_as_percent_of_the_mean_size": 5.4, "mean_absolute_difference_in_changes_between_members_as_percent_of_their_mean_size": 38.6}}}, {"quantity": "the atom's binding energy in the deepest minimum that was found at the opening with the sheet's atoms in their places, from the free atom (positive where it binds), in eV", "methods_and_checks": ["Plane-wave PAW DFT in our DFT code, on a neutral, free-standing sheet. r²SCAN+rVV10 (in TaS₂ and NbS₂, rev-vdW-DF2) relaxed the minima and paths, which the learned potential PET-MAD-S 1.6 proposed, and the other functionals are single points at its structures. The barriers are unchecked, as we found no measured one for a metal's passage through a known opening. Against related measurements, mostly on supported sheets or bulk crystals, r²SCAN+rVV10 missed two of our marks. Taking a top under the free atom's energy plus 0.3 eV as passable, it gave 4 of 5 reported outcomes (3 of them inferred with DFT's help), but not the only one that was blocked, Au at bilayer silica. For K on graphene it gave a binding 46% (0.46 eV) stronger, and a height just over 7% lower, than those on graphite, against marks of 25% and 7%. It met our marks on 6 bond lengths in graphene's holes (1.2% off on average; 4 are EXAFS fits of N-doped carbon powders) and on adatoms' sites and magnetism (5 of 6 right, but not Co's site). The search can miss a lower path or minimum. A second one, with other random starts and twice the effort, moved 5 of 58 random cases' barriers by over 0.1 eV: one down by 0.4 eV (53%), and four up by 8 to 14%. Another learned potential led DFT to a barrier over 0.1 eV lower in 2 of 27 (by 4 to 5%), and to such a deeper minimum in 1 of 28 (by 7% of its binding). Cells about twice as large moved 10 barriers by 0.05 eV on average (1.5% of their mean, but 45% of the smallest), and their binding energies by up to 7%, though the cases that depend most on the k-mesh weren't among them. In 4 cases VASP, on the same structures, differed by up to 0.02 eV in the barrier (at most 8%) and up to 0.13 eV in the binding energy (29% of that one)."], "members": [{"member": "0%", "r²SCAN+rVV10": 1.71, "HSE06+rVV10": 1.55, "rev-vdW-DF2": 1.78, "RPBE": 1.03}, {"member": "2%", "r²SCAN+rVV10": 1.85, "HSE06+rVV10": 1.69, "rev-vdW-DF2": 1.91, "RPBE": 1.14}, {"member": "4%", "r²SCAN+rVV10": 2.01, "HSE06+rVV10": 1.84, "rev-vdW-DF2": 2.06, "RPBE": 1.3}, {"member": "6%", "r²SCAN+rVV10": 2.19, "HSE06+rVV10": 2.0, "rev-vdW-DF2": 2.23, "RPBE": 1.47}], "agreement": {"margin": 0.1, "all methods": {"on_each_member's_sign": {"agree": 4, "disagree": 0}, "on_each_pair's_order": {"agree": 6, "disagree": 0}}, "HSE06+rVV10 against r²SCAN+rVV10": {"on_each_member's_sign": {"agree": 4, "disagree": 0}, "on_each_pair's_order": {"agree": 6, "disagree": 0}, "mean_difference": -0.17, "mean_absolute_difference_as_percent_of_the_mean_size": 8.8, "mean_absolute_difference_in_changes_between_members_as_percent_of_their_mean_size": 6.2}, "rev-vdW-DF2 against r²SCAN+rVV10": {"on_each_member's_sign": {"agree": 4, "disagree": 0}, "on_each_pair's_order": {"agree": 6, "disagree": 0}, "mean_difference": 0.055, "mean_absolute_difference_as_percent_of_the_mean_size": 2.8, "mean_absolute_difference_in_changes_between_members_as_percent_of_their_mean_size": 6.2}, "RPBE against r²SCAN+rVV10": {"on_each_member's_sign": {"agree": 4, "disagree": 0}, "on_each_pair's_order": {"agree": 6, "disagree": 0}, "mean_difference": -0.705, "mean_absolute_difference_as_percent_of_the_mean_size": 36.3, "mean_absolute_difference_in_changes_between_members_as_percent_of_their_mean_size": 7.5}}}]}